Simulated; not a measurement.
{"formula": "Hf5Te4", "space_group": "I4/m", "property": "pair of antisites", "of": {"defect": "Hf and Te on each other's sites", "charge": 0}, "method": {"name": "r²SCAN supercell, relaxed in a fixed cell", "program": "dft", "known_error": "It wasn't checked against measurement; in seven tests a larger cell changed it by up to 0.34 eV, and may change it by more where the two atoms aren't neighbours or leave their sites."}, "notes": ["Two nearby atoms of unlike elements, from among Hf and Te, were exchanged in a supercell of 54 atoms that repeats every 10.7 Å, and all atoms were relaxed in the fixed cell.", "An element's sites are numbered in the order in which the structure lists them.", "The values leave out spin–orbit coupling."], "structure": {"cell": {"a": 10.708, "c": 3.802}, "sites": [["Hf", "2a", 0, 0, 0], ["Hf", "8h", 0.3106, 0.3691, 0], ["Te", "8h", 0.0524, 0.2836, 0]], "relaxed_in": "r²SCAN", "starting_structure": "a calculated one from the Materials Project"}, "values": {"energy_to_exchange_two_nearby_atoms_eV": 3.88}, "ground_state": {"method": "r²SCAN", "program": "dft", "energy_above_hull_meV_per_atom": 27, "magnetic_order": "none"}, "notes_on_the_results": {"notes": ["The cheapest pair that stays exchanged is Hf1–Te (3.09 Å), whose exchange takes 3.88 eV.", "The mean distance to the atoms that were nearest to each site goes from 3.11 to 3.21 Å with Te on Hf1's site (9 Hf and 3 Te, which end at 2.79 to 3.67 Å) and from 2.94 to 3.06 Å with Hf on Te's site (1 Te and 5 Hf, which end at 2.93 to 3.18 Å). The distances that shorten by 0.4 Å or more, to under 3.6 Å, are 2 Hf–Te from 3.80 to 3.20 Å and 2 Hf–Te from 3.87 to 3.41 Å. Besides, 1 Te and 1 Hf move by 0.6 to 0.7 Å.", "A learned potential (PET-OMat) gave DFT its first guesses. It also pushed the atoms around this pair to look for other minima, and the lowest that it reached in that way led DFT to the form that counts. Also relaxed: Hf1–Te (3.09 Å) from its first guess, 0.08 eV higher; Hf2–Te (4.52 Å) from a pushed guess, 1.31 eV higher; Hf2–Te (4.79 Å), 1.43 eV higher; Hf2–Te (4.52 Å) from its first guess, 1.46 eV higher. Hf2–Te (2.91 Å) doesn't count, since on relaxing one of the two atoms goes back to its own site."]}, "run_times": {"this_property": ["The learned potential PET-OMat, relaxations of a supercell with an antisite pair, 2 runs (54 atoms, 2 defect positions): 22 to 30 s each on 16 vCPUs (AMD EPYC).", "r²SCAN relaxation in a fixed cell, 7 runs (54 atoms, 3×3×3 k-mesh): from 2.3 min to 5.1 min (both of those: 6 steps) on 16 vCPUs (AMD EPYC), summing to 26 min.", "r²SCAN relaxation in a fixed cell (54 atoms, 3×3×3 k-mesh, 5 steps): 8 s on one H100 GPU.", "r²SCAN single point, 4 runs: from 7 s (9 atoms, 648 k-points) to 8.8 min (54 atoms, 108 k-points) on 16 vCPUs (AMD EPYC), summing to 18 min.", "r²SCAN single point (9 atoms, 162 k-points): 9 s on 4 vCPUs (AMD EPYC).", "r²SCAN single point, 2 runs (54 atoms, 108 k-points): 9 s each on one H100 GPU.", "Together these used 12 vCPU-hours and 27 s of an H100.", "Its runs, timed or not, include those on the perfect crystal."]}}